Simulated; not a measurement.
{"formula": "NaY(SeO3)2", "space_group": "Pna2_1", "property": "effective masses", "method": {"name": "r²SCAN without spin–orbit coupling or phonons, as the bare bands' conductivity masses, averaged over each edge's carriers at 300 K", "program": "The DFT code and BoltzTraP2 26.3.1"}, "notes": ["A carrier's mass is the harmonic mean over directions.", "The distance to the next band is the least at one k-point, among the states within 0.1 eV of the edge.", "Coordinates of k are in the reciprocal axes of the conventional cell.", "The remaining notes are on the crystal's structure and ground state.", "The gap in r²SCAN is typically 20 to 30% too narrow, by our tests."], "caution": "Some of these results are doubtful; see the notes after them.", "values": {"electron_mass_mₑ": 3.1, "electron_masses_by_direction_mₑ": {"along a": 2.8, "along b": 3.1, "along c": 3.3}, "electron_density_of_states_mass_mₑ": 5.1, "effective_density_of_conduction_states_at_300_K_per_cm3": 2.9e+20, "conduction_bottom_at": "near k = (0.5, 0.48, 0.39)", "distance_to_the_next_conduction_band_eV": 0.0, "hole_mass_mₑ": 4.1, "hole_masses_by_direction_mₑ": {"along c": 2.5, "along b": 4.7, "along a": 8.7}, "hole_density_of_states_mass_mₑ": 5.4, "effective_density_of_valence_states_at_300_K_per_cm3": 3.2e+20, "valence_top_at": "near k = (0.5, 0.48, 0.39)", "distance_to_the_next_valence_band_eV": 0.0}, "structure": {"cell": {"a": 12.778, "b": 8.523, "c": 5.398}, "sites": [["Na", "4a", 0.1188, 0.0105, 0], ["Y", "4a", 0.0845, 0.6764, 0.4484], ["Se", "4a", 0.0816, 0.2651, 0.5027], ["Se", "4a", 0.2029, 0.4694, 0.9554], ["O", "4a", 0.0153, 0.1481, 0.7017], ["O", "4a", 0.0155, 0.4353, 0.5864], ["O", "4a", 0.028, 0.2186, 0.2267], ["O", "4a", 0.1732, 0.9059, 0.403], ["O", "4a", 0.1999, 0.6289, 0.7667], ["O", "4a", 0.215, 0.5482, 0.2451]], "relaxed_in": "r²SCAN", "starting_structure": "a measured one from the Crystallography Open Database"}, "ground_state": {"method": "r²SCAN", "program": "dft", "energy_above_hull_meV_per_atom": 0, "magnetic_order": "none"}, "notes_on_the_results": {"on_the_method": {"known_error": "We have no test on bands as narrow as its electrons' and holes', whose masses depend strongly on the functional, and whose real carriers often hop as small polarons."}}, "run_times": {"this_property": ["r²SCAN single point with band energies, 5 runs (40 atoms, 24 k-points): from 21 s (bands at 26 k-points) to 4.0 min (bands at 320 k-points) on 16 vCPUs (AMD EPYC), summing to 12 min.", "r²SCAN single point with band energies (40 atoms, 24 k-points, bands at 2 k-points): 32 s on 4 vCPUs (AMD EPYC).", "BoltzTraP2, band interpolation and Boltzmann transport (40 atoms, 12 bands, 339 irreducible k-points): 4 s on 4 vCPUs (AMD EPYC).", "Together these used 3.3 vCPU-hours."]}}